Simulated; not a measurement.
{"formula": "SrPt3In3", "space_group": "Pmmn", "property": "Bader charges", "method": {"name": "r²SCAN, with Bader's analysis of the density", "program": "our DFT code", "known_error": "In our tests on over 100 crystals, our DFT code's and VASP's mean charges of an element differed by 0.01 e in the median, and by about 0.3 e at most, in perchlorates, where our DFT code's match a calculation with all the electrons."}, "notes": ["Sites are numbered by element in the order of the structure's list, and are given only where an element's atoms differ by 0.05 e or more.", "A Bader charge is not an oxidation state: in a salt it's usually smaller, and in an alloy it also counts how the atoms share the space.", "Our own script averages the atoms' charges, and gives any maximum of the density on a bond between two like atoms of a non-metal or metalloid to those atoms.", "Electrons between the atoms, as in an electride, count as an atom's unless the density has a maximum there.", "The values leave out spin–orbit coupling."], "values": {"mean_charges_e": {"Sr": 1.45, "Pt": -1.11, "In": 0.63}, "charges_of_unlike_sites_e": {"Pt1": -1.39, "Pt2": -0.98, "In1": 0.83, "In2": 0.53}, "mean_basin_volumes_Å3": {"Sr": 18.7, "Pt": 25.4, "In": 19.0}}, "structure": {"origin_choice": 2, "cell": {"a": 4.412, "b": 7.776, "c": 8.857}, "sites": [["Sr", "2a", 0.25, 0.25, 0.2217], ["Pt", "2b", 0.25, 0.75, 0.4629], ["Pt", "4e", 0.25, 0.0345, 0.9172], ["In", "2b", 0.25, 0.75, 0.1316], ["In", "4e", 0.25, 0.0538, 0.6166]], "relaxed_in": "r²SCAN", "starting_structure": "a calculated one from the Open Quantum Materials Database"}, "ground_state": {"method": "r²SCAN", "program": "our DFT code", "energy_above_hull_meV_per_atom": 12, "magnetic_order": "none"}, "run_times": {"this_property": ["Our DFT code, r²SCAN single point with Bader charges (14 atoms, 320 k-points): 21 s on 16 vCPUs (AMD EPYC)."]}}